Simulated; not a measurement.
{"formula": "EuAl2Se4", "space_group": "Cccm", "property": "lattice thermal conductivity", "of": {"temperature_K": 600}, "method": {"name": "the phonons' Boltzmann equation with three-phonon, four-phonon and isotope scattering but none by spins, and wave-like tunnelling between branches, on forces from r²SCAN+rVV10", "program": "The DFT code, phono3py 4.13 and FourPhonon 1.3, with our own scripts for the force constants", "known_error": "In our test of r²SCAN near 300 K on 44 crystals that are bonded in three dimensions, it lay typically 13% above single crystals' measured values and 50% above polycrystals', and one in ten was off by a factor of 2. None of those was a metal or a magnet, or held hydrogen."}, "notes": ["The crystal is taken as perfectly ordered, and any mixing of its elements on one kind of site, as in a solid solution, would usually lower the conductivity, and greatly if their masses differ widely.", "The conductivity is a mean over directions, for the perfect lattice as it is at 0 K, whether or not that survives to this temperature.", "The force constants were fitted to the forces in 100 randomly displaced supercells, with Born charges found by perturbation theory with PBEsol+U, on the crystal as relaxed in that, with a U of 8.8 eV on Eu.", "The forces are those of the ferromagnetic state that was calculated, at 0 K. Heat that the spins carry is left out, and so is their scattering of phonons. That scattering would lower the lattice's part, above all where the spins are disordered. In our test at 300 K, MnF₂, MnO and MnTe, and NiO and Fe₂O₃ with a U, came out at 0.7 to 1.4 times their measured conductivities, but Cr₂O₃ at 3.4 times.", "The strongest bonds set the cubic forces' share, which says little of a loosely held atom.", "The carriers' medians are weighted by the heat that each mode carries, and that of the free path needn't be the product of the other two. These medians follow whichever modes still carry the heat, so more scattering can raise them.", "The carriers' speed along a direction is only its part that way, and the figures that name no direction are of the mean.", "Branches are counted from the lowest at each wavevector.", "The phonons' mesh has 550 wavevectors, and a listed mode's share of the heat is that of all its equivalent wavevectors together. The modes nearest Γ also stand for the longer waves that the mesh misses, so their shares, and those of the lowest frequencies, depend on the mesh.", "Tunnelling between branches is in the conductivity, and is left out of the shares of the heat and of the medians.", "An element's sites are numbered in the order in which the structure lists them.", "The heat capacity and the diffusivity too are the vibrations' alone.", "Wavevectors q are in the reciprocal axes of the conventional cell.", "The remaining notes are on the crystal's structure and ground state.", "r²SCAN can make the volume of a compound of divalent Eu 5% too small.", "r²SCAN puts europium's filled 4f states too high, so the real gap may be much wider than r²SCAN's.", "r²SCAN+rVV10 can choose the wrong magnetic order, or give one to a crystal that really has none."], "caution": "The crystal's structure or ground state is in some doubt; see the notes after the results.", "structure": {"cell": {"a": 6.209, "b": 10.79, "c": 10.825}, "sites": [["Eu", "4a", 0, 0, 0.25], ["Al", "8l", 0.0012, 0.2595, 0], ["Se", "8k", 0.25, 0.25, 0.1692], ["Se", "8l", 0.236, 0.9187, 0]], "relaxed_in": "r²SCAN+rVV10", "starting_structure": "a calculated one from the Materials Project"}, "values": {"conductivity_W_per_m_K": 1.2, "conductivity_by_axis_W_per_m_K": {"a": 1.9, "b": 0.91, "c": 0.88}, "isotopically_pure_conductivity_W_per_m_K": 1.2, "conductivity_in_100_nm_grains_W_per_m_K": 1.0, "conductivity_by_axis_within_one_100_nm_grain_W_per_m_K": {"a": 1.6, "b": 0.78, "c": 0.7}, "frequency_below_which_heat_is_carried_in_100_nm_grains_cm-1": {"50%": 51, "90%": 187}, "percent_of_heat_by_the_lowest_three_branches_in_100_nm_grains": 47, "lattice_thermal_diffusivity_mm2_per_s": 0.8, "isochoric_heat_capacity_MJ_per_m3_K": 1.56, "heat_carriers": {"median_free_path_nm": 8.2, "median_speed_km_per_s": 1.9, "median_lifetime_ps": 4.3, "percent_of_heat_capacity_that_carries_half_the_heat": 1.5}, "heat_carriers_along_the_best_direction": {"median_speed_km_per_s": 1.5, "median_lifetime_ps": 3.4, "percent_of_heat_capacity_that_carries_half_the_heat": 1.8}, "heat_carriers_along_the_worst_direction": {"median_speed_km_per_s": 1.5, "median_lifetime_ps": 6.0, "percent_of_heat_capacity_that_carries_half_the_heat": 0.36}, "frequency_below_which_heat_is_carried_cm-1": {"50%": 43, "90%": 163}, "percent_of_heat_by_frequency_cm-1": {"0 to 50": 58, "50 to 100": 21, "100 to 150": 8, "150 to 200": 5, "200 to 250": 1, "250 to 300": 0, "300 to 350": 2, "over 350": 5}, "percent_of_heat_by_branch": {"1": 17, "2": 21, "3": 18, "4": 4, "5": 5, "6": 2, "7 to 42": 33}, "modes_that_carry_the_most_heat": [{"branch": 3, "at": "q = (1/11, 0, 0)", "equivalent_wavevectors": 2, "frequency_cm-1": 23, "speed_km_per_s": 4.5, "lifetime_ps": 49, "percent_of_heat": 5.4}, {"branch": 2, "at": "q = (0, 0, 1/5)", "equivalent_wavevectors": 2, "frequency_cm-1": 14, "speed_km_per_s": 2.2, "lifetime_ps": 71, "percent_of_heat": 2.6}, {"branch": 1, "at": "q = (1/11, 0, 0)", "equivalent_wavevectors": 2, "frequency_cm-1": 11, "speed_km_per_s": 2.2, "lifetime_ps": 92, "percent_of_heat": 2.4}, {"branch": 3, "at": "q = (1/11, 0, 1/5)", "equivalent_wavevectors": 4, "frequency_cm-1": 30, "speed_km_per_s": 3.6, "lifetime_ps": 14, "percent_of_heat": 2.2}, {"branch": 2, "at": "q = (1/11, 1/5, 0)", "equivalent_wavevectors": 4, "frequency_cm-1": 19, "speed_km_per_s": 2.3, "lifetime_ps": 29, "percent_of_heat": 1.9}, {"branch": 2, "at": "q = (1/11, 0, 1/5)", "equivalent_wavevectors": 4, "frequency_cm-1": 19, "speed_km_per_s": 2.4, "lifetime_ps": 26, "percent_of_heat": 1.8}, {"branch": 3, "at": "q = (0, 0, 1/5)", "equivalent_wavevectors": 2, "frequency_cm-1": 22, "speed_km_per_s": 3.6, "lifetime_ps": 17, "percent_of_heat": 1.7}, {"branch": 3, "at": "q = (0, 1/5, 0)", "equivalent_wavevectors": 2, "frequency_cm-1": 22, "speed_km_per_s": 3.5, "lifetime_ps": 17, "percent_of_heat": 1.6}], "heat_capacity_weighted_anharmonic_linewidth_percent_of_frequency": 3.3, "cubic_forces_at_classical_thermal_displacements_percent_of_harmonic": 24, "four_phonon_percent_of_heat_carrying_phonons_scattering": 13, "tunnelling_percent_of_conductivity": 13}, "ground_state": {"method": "r²SCAN+rVV10", "program": "dft", "energy_above_hull_meV_per_atom": 0, "magnetic_order": "ferromagnetic", "kind_of_order_is_decided_in_this_method": false}, "notes_on_the_results": {"notes": ["The conductivity would be 15% higher without four-phonon scattering, and unchanged in the relaxation-time approximation.", "Our own correction for the longest sound waves, which phono3py's mesh samples poorly, gives 10% of the conductivity.", "The grains' walls are taken to scatter every phonon. The conductivity in grains includes 0.16 W/(m K) of tunnelling, which was calculated again with the walls' scattering added to the modes' widths. The values by axis within one grain include tunnelling.", "Tunnelling isn't calculated again for the mean values without four-phonon scattering and with one isotope of each element, but is held at 0.16 W/(m K).", "By the fitted force constants, the lowest optical mode at Γ is 43 cm⁻¹, moving the atoms mostly along a, with 84% of its kinetic energy on Eu and 16% on Se; and the lowest mode of the waves that double the cell, at q = (0, 0, 1/2), is 28 cm⁻¹, moving the atoms mostly along b, with 62% of its kinetic energy on Se (31% on Se1 and 30% on Se2) and 29% on Eu. Under 40 cm⁻¹ the fit can be off by tens of cm⁻¹, and can hide a weak instability. A mode can be low because its atoms are heavy, so these shares needn't show which atom is held most loosely.", "A separate calculation of its harmonic spectrum, by frozen waves, found no imaginary mode at its own wavevectors.", "The remaining notes are on the crystal's structure and ground state.", "The magnetic order is undecided, since the lowest states are too close to rank with confidence.", "The gap depends on the order: in r²SCAN+rVV10 and on the same k-points, another state, with opposed spins and no net moment, has a gap that is 0.14 eV wider."]}, "run_times": {"this_property": ["Drawing of randomly displaced supercells: 2 s on 4 vCPUs (AMD EPYC).", "r²SCAN+rVV10 single point, 104 runs (spin-polarised): from 21 s (42 atoms, 2×2×2 k-mesh) to 1.9 min (70 atoms, 12 k-points) on 16 vCPUs (AMD EPYC), summing to 93 min.", "PBEsol+U single point, 2 runs (14 atoms, spin-polarised): 16 s (32 k-points) and 34 s (108 k-points) on 4 vCPUs (AMD EPYC).", "PBEsol+U relaxation (14 atoms, 32 k-points, spin-polarised, 5 steps): 31 s on 4 vCPUs (AMD EPYC).", "PBEsol+U single point with band energies, 3 runs (14 atoms, 108 k-points, spin-polarised): from 14 s (bands at 14 k-points) to 25 s (bands at 57 k-points) on 16 vCPUs (AMD EPYC), summing to 55 s.", "PBEsol+U DFPT permittivity and Born charges with their ground state (14 atoms, 48 k-points, further k-points of its own for the field's response, spin-polarised): 52 s on 16 vCPUs (AMD EPYC).", "phono3py and FourPhonon, phonon Boltzmann transport with three-phonon scattering and randomly sampled four-phonon processes, after a fit of force constants to given forces (14 atoms, 550 three-phonon q-points): 5.3 min on 16 vCPUs (AMD EPYC).", "Together these used 27 vCPU-hours."]}}